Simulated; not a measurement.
{"step": "AlH(dmap)* → Al(dmap)* + H*", "abbreviations": {"dmap": "1-dimethylamino-2-propoxide, C5H12NO"}, "face": "Ni₂Al₃(10-11)", "about": "Part of a network of reactions for the thermal atomic layer deposition of Ni2Al3 on itself. The slab was cut from the crystal at rev-vdW-DF2's lattice (a = 4.023, c = 4.895 Å), and is 8.5 Å thick, with its lowest 56% of atoms held and Al outermost. In rev-vdW-DF2 it had the lowest surface energy of 27 endings of 9 low-index faces that aren't polar, each in its smallest cell, at chemical potentials midway between those of the film's equilibria with its two neighbouring solids. In rev-vdW-DF2's tests of this slab with Cl, CO and an adatom, a finer k-mesh than the energies' moved an energy of adsorption by up to 0.01 eV (0.9%), a wider cell (where the site was the same) by 0.01 eV (0.9%), and more held layers by 0.04 eV (2.9%), where the percentages are of those energies' mean size.", "method": "Plane-wave PAW DFT in our DFT code. rev-vdW-DF2 made the structures and vibrations, from starts that learned potentials proposed, and r²SCAN+rVV10, optB88-vdW and RPBE are single points on those structures. optB88-vdW is close kin to rev-vdW-DF2, so their agreement shows little, and RPBE has no dispersion, so it binds large fragments too weakly. A star marks what is adsorbed. Each fragment is alone in its cell on a clean face, where a film that grows is crowded and rough. Energies are electronic, with no zero-point energy unless they say so. The slab is Al60Ni30, with its lowest 50 atoms held, in a cell of 1.21 nm² by 27.5 Å, with a dipole correction. Its k-mesh is 2×2 shifted for structures and 3×3 for energies, which are extrapolated from a Gaussian smearing of 0.2 eV. Each energy had a search for lower electronic states. rev-vdW-DF2's also tested for a magnet, and the other methods have spin only where it found one. Wavenumbers are with the slab held still, so by the reduced mass the stretch of a bond to one of its atoms is too low, by up to about half where that atom is much the lighter. Reactants and products are each at their lowest found, and apart, from runs that aren't among those timed here. Atoms count as bonded within 1.22 times the sum of their covalent radii plus 0.1 Å, and hollows of different stacking aren't told apart.", "search": "The learned potential PET-MAD began 18 scans and 40 guesses with the bonds half made, and refined the lowest, which it also tried at 24 other places. Another learned potential climbed from 32 copies of the lowest tops. DFT tried 3 of the lowest paths, and a lower one may exist. Moves between sites and conformers are taken to be faster than the step. One calculator jumped between all these structures, which is the likely cause of any warning on its trajectory's energy.", "known_errors": ["Against 15 barriers of small molecules on Ru, Rh, Ir and NiAl, derived from measurements (three are those of functionals that match molecular beams, one of them RPBE), the mean absolute error was 0.41 eV (46% of the mean size) in rev-vdW-DF2, 0.50 (55%) in r²SCAN+rVV10, 0.35 (39%) in optB88-vdW and 0.16 (18%) in RPBE. On average rev-vdW-DF2 put the 7 from the gas 0.56 eV (77%) too low, the 5 splittings on the surface 0.29 eV (31%) too low and the 3 recombinations 0.28 eV (22%) too high. In rev-vdW-DF2, 29 differences between them of over 0.2 eV (0.87 on average) were 58% off, and 86% had the right sign. So rev-vdW-DF2 missed our pass mark (0.2 eV and 25%, with differences under 50% off and 85% right in sign). RPBE met it. Trends between faces are barely tested. No measured case had a halogen, a precursor or a large ligand, or was on Mo or a silicide.", "In all 26 whole reactions that were checked against tabulated enthalpies (of metal halides, carbonyls and RuO₄), all four methods put the way from the gaseous precursor to the film too far uphill, by a mean 1.6 to 1.9 eV a molecule (47% to 57% of the mean size). Their spread doesn't show this error, and how it's shared among the steps is unknown.", "A random 162 steps were searched again on PET-MAD alone, about three times as hard and from another seed. In rev-vdW-DF2 its top was over 0.1 eV lower (about 14% of a typical barrier) in 24, and that much higher in 11. Only 10 of the lower ones were converged saddles that lead to the products, and those were at most 0.5 eV lower.", "As a test of the program alone, VASP made r²SCAN+rVV10 single points on the same structures for 1099 steps of smaller fragments without spin. Its barriers differed from our DFT code's by a mean 0.004 eV (0.6% of their mean size), and by at most 0.03."], "outcome": "The top is a saddle that was converged on DFT's forces, with a negative curvature along its mode. DFT relaxations from its two sides gave the structures before and after it. Those could stop at 0.05 eV/Å, so either may be a shelf and no true minimum.", "top_above_the_reactants_eV": {"rev-vdW-DF2": 0.49, "r²SCAN+rVV10": 0.55, "optB88-vdW": 0.48, "RPBE": 0.47, "range": "0.08 eV, 16% of their mean size (0.07 eV without RPBE)"}, "reaction_energy_eV": {"rev-vdW-DF2": 0.02, "r²SCAN+rVV10": 0.11, "optB88-vdW": -0.02, "RPBE": -0.06, "range": "0.17 eV, of values near zero (0.13 eV without RPBE)", "signs": "differ, but only by RPBE's"}, "rates": {"about": "By transition-state theory, at kT/h over the highest in free energy of the top and the two sides, with no tunnelling, diffusion or count of equivalent paths. Where two fragments meet, a constant is per site, and is to be multiplied by both coverages. The adsorbate's atoms vibrate harmonically on a rigid slab, with imaginary modes and those under 50 cm⁻¹ raised to that, which understates the entropy of what is loosely bound.", "°C": [200, 300, 400], "forward": {"rev-vdW-DF2_zero_point_change_to_the_top_eV": -0.07, "rev-vdW-DF2_prefactor_over_the_top_at_300_°C_per_s": "6.6e+12", "log10_rate_constant_per_s": {"rev-vdW-DF2": [8.3, 9.2, 9.8], "r²SCAN+rVV10": [7.7, 8.6, 9.3], "optB88-vdW": [8.4, 9.2, 9.8], "RPBE": [8.5, 9.3, 9.9], "range": [0.8, 0.7, 0.6], "range_without_RPBE": [0.7, 0.6, 0.5]}}, "backward": {"rev-vdW-DF2_zero_point_change_to_the_top_eV": -0.03, "rev-vdW-DF2_prefactor_over_the_top_at_300_°C_per_s": "4.0e+12", "log10_rate_constant_per_s": {"rev-vdW-DF2": [7.9, 8.7, 9.3], "r²SCAN+rVV10": [8.3, 9.1, 9.6], "optB88-vdW": [7.6, 8.5, 9.1], "RPBE": [7.3, 8.3, 8.9], "range": [1.0, 0.8, 0.7], "range_without_RPBE": [0.7, 0.6, 0.5]}}}, "in_rev-vdW-DF2": {"apart": {"AlH(dmap)*": "Al to 4 Al and 1 Ni; O to 1 Al; H to 1 Al", "Al(dmap)*": "Al to 3 Al; O to 1 Al", "H*": "H to 1 Al"}, "along_the_path": {"before": {"eV_against_the_top_on_the_structures_mesh": -0.35, "parting_Al1–H21_Å": 1.9, "bonded": "Al to 4 Al; O to 1 Al; H to 1 Al"}, "top": {"eV_against_the_top_on_the_structures_mesh": 0.0, "parting_Al1–H21_Å": 2.91, "bonded": "Al to 4 Al; O to 1 Al; H to 1 Al"}, "after": {"eV_against_the_top_on_the_structures_mesh": -0.39, "parting_Al1–H21_Å": 4.2, "bonded": "Al to 4 Al; O to 1 Al; H to 1 Al"}}, "at_the_top": {"bonds_to_the_slab_Å": {"Al1–Al(s)": [2.58, 2.65, 2.67, 2.68], "O8–Al(s)": [1.92], "H21–Al(s)": [1.72]}, "own_bonds_Å": {"C2–C6": 1.52, "Al1–O8": 1.9, "C6–O8": 1.44, "C6–C9": 1.53, "Al1–N12": 2.07, "C9–N12": 1.49, "N12–C13": 1.49, "N12–C17": 1.48}, "bader_charge_e": -1.34, "bader_charges_e": {"Al1": 0.42, "C2": 0.01, "C6": 0.48, "O8": -1.44, "C9": 0.28, "N12": -1.13, "C13": 0.27, "C17": 0.29}, "work_function_eV": {"clean": 3.87, "with_it": 2.41}, "largest_move_of_a_slab_atom_Å": 0.44, "wavenumbers_cm-1": "449i 48 51 75 129 137 146 154 190 233 235 252 262 301 311 361 399 408 478 497 535 566 584 816 845 899 916 976 995 1046 1069 1083 1108 1161 1172 1226 1259 1287 1308 1343 1348 1360 1390 1412 1422 1424 1431 1437 1442 1449 1455 2853 2910 2923 2925 2932 2990 2995 3008 3009 3010 3038 3040", "structure_Å": "Al1 0.00 0.00 1.79; C2 1.39 3.46 3.61; H3 1.58 4.17 2.80; H4 0.98 4.02 4.47; H5 2.35 3.00 3.90; C6 0.42 2.39 3.16; H7 -0.53 2.86 2.82; O8 0.96 1.62 2.07; C9 0.15 1.37 4.27; H10 -0.37 1.82 5.13; H11 1.12 0.98 4.60; N12 -0.65 0.22 3.74; C13 -2.10 0.53 3.77; H14 -2.30 1.45 3.21; H15 -2.44 0.64 4.82; H16 -2.65 -0.29 3.29; C17 -0.39 -1.02 4.53; H18 -0.98 -1.84 4.09; H19 -0.70 -0.87 5.58; H20 0.67 -1.27 4.48; H21 -2.11 -2.00 1.62; Al(s) -1.69 0.96 -0.03; Al(s) 1.64 -1.04 0.09; Al(s) 1.04 1.85 0.16; Al(s) -1.18 -1.76 0.20"}}, "run_times": ["a search for a fragment's poses with the learned potential PET-MAD (111 atoms): 1,078 s on 16 vCPUs (Intel Xeon).", "a search for a step's saddles with the learned potential PET-MAD (111 atoms): 1,128 s on 16 vCPUs (AMD EPYC).", "rev-vdW-DF2 search for a saddle and its ends in our DFT code, with the learned potential PET-MAD choosing the steps (111 atoms): 1,146 s on 16 vCPUs (Intel Xeon).", "rev-vdW-DF2 relaxation of a slab in our DFT code (90 atoms): 31 s on 16 vCPUs (AMD EPYC).", "rev-vdW-DF2 single point on a slab in our DFT code, with a search for lower electronic states, 3 runs (90 to 111 atoms): 22 to 587 s each on 16 vCPUs (AMD EPYC, Intel Xeon).", "r²SCAN+rVV10 single point on a slab in our DFT code, with a search for lower electronic states, 2 runs (90 to 111 atoms): 209 to 386 s each on 16 vCPUs (Intel Xeon).", "optB88-vdW single point on a slab in our DFT code, with a search for lower electronic states, 2 runs (90 to 111 atoms): 102 to 123 s each on 16 vCPUs (Intel Xeon).", "RPBE single point on a slab in our DFT code, with a search for lower electronic states, 2 runs (90 to 111 atoms): 45 to 205 s each on 16 vCPUs (AMD EPYC, Intel Xeon).", "searches for saddles and their ends with a learned potential, and not DFT (111 atoms): 27 s on one shared H100.", "rev-vdW-DF2 force constants of an adsorbate by finite differences in our DFT code, 4 runs (111 atoms): 570 to 1,691 s each on 16 vCPUs (AMD EPYC, Intel Xeon)."]}